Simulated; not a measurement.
{"formula": "TaCoGa5", "space_group": "P4/mmm", "property": "Bader charges", "method": {"name": "r²SCAN, with Bader's analysis of the density", "program": "our DFT code", "known_error": "In our tests on over 100 crystals, our DFT code's and VASP's mean charges of an element differed by 0.01 e in the median, and by about 0.3 e at most, in perchlorates, where our DFT code's match a calculation with all the electrons."}, "notes": ["Sites are numbered by element in the order of the structure's list, and are given only where an element's atoms differ by 0.05 e or more.", "A Bader charge is not an oxidation state: in a salt it's usually smaller, and in an alloy it also counts how the atoms share the space.", "Our own script averages the atoms' charges, and gives any maximum of the density on a bond between two like atoms of a non-metal or metalloid to those atoms.", "Electrons between the atoms, as in an electride, count as an atom's unless the density has a maximum there.", "The values leave out spin–orbit coupling.", "The remaining notes are on the crystal's structure and ground state.", "r²SCAN puts the magnetic metals Cr, Fe and Co too low in energy beside many of their compounds, so one that has been made can seem unstable, most of all where that element is among its competing phases."], "values": {"mean_charges_e": {"Ta": 0.84, "Co": -0.53, "Ga": -0.06}, "charges_of_unlike_sites_e": {"Ga1": -0.31, "Ga2": 0.0}, "mean_basin_volumes_Å3": {"Ta": 15.9, "Co": 13.0, "Ga": 15.4}}, "structure": {"cell": {"a": 4.075, "c": 6.377}, "sites": [["Ta", "1a", 0, 0, 0], ["Co", "1b", 0, 0, 0.5], ["Ga", "1c", 0.5, 0.5, 0], ["Ga", "4i", 0, 0.5, 0.2985]], "relaxed_in": "r²SCAN", "starting_structure": "a calculated one from the Alexandria database"}, "ground_state": {"method": "r²SCAN", "program": "our DFT code", "energy_above_hull_meV_per_atom": 87, "magnetic_order": "none"}, "run_times": {"this_property": ["Our DFT code, r²SCAN single point with Bader charges (7 atoms, 810 k-points): 37 s on 4 vCPUs (Intel Xeon)."]}}